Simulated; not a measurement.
{"formula": "YSc2In3Se6", "space_group": "C2/m", "property": "point defect", "of": {"defect": "F on Se's site", "site": ["Se", "4i", 0.2799, 0, 0.7994]}, "method": {"name": "HSE06 supercell at one k-point, with the atoms held where r²SCAN+rVV10 left them after a search in PBEsol, and corrected for its size", "program": "VASP 6.6.1, with our DFT code for the band gap and the permittivities, and pydefect 0.10.1 for the correction"}, "notes": ["Charges from +1 to −1 were calculated, in a supercell of 48 atoms whose images lie 11.2 Å apart. There, at one mean-value k-point, away from Γ, VASP relaxed eleven defect structures with PBEsol, and then, with r²SCAN+rVV10, the best at each charge that the defect held. A relaxation stops, often at its first step in the second functional, once it is predicted to gain under 4 meV more in the first or 8 meV in the second, and that gain is counted. One that runs out of steps may have up to 50 meV left. The size correction (after Kumagai and Oba) uses a static permittivity of 30 to 54 by axis. Of two sites it is on the one that is lowest at a charge of +1, by 0.06 eV in PBEsol. Its other charges were started only there, and on another site its levels may differ.", "Only the nearest neighbours are listed, so longer bonds may be left out.", "A shallow level's depth isn't the hybrid's own, since the model takes its mass and permittivity from the study in r²SCAN."], "caution": "Some of these results are doubtful; see the notes after them.", "values": {"host_band_gap_eV": 0.73, "stable_charges": [1, 0], "transition_levels": [{"charges": "+1/0", "above_valence_band_eV": 0.71, "below_conduction_band_eV": 0.02, "kind": "shallow donor"}]}, "structure": {"cell": {"a": 6.879, "b": 11.895, "c": 7.959, "beta": 106.67}, "sites": [["Y", "2a", 0, 0, 0], ["Sc", "4g", 0, 0.3332, 0], ["In", "2d", 0, 0.5, 0.5], ["In", "4h", 0, 0.1625, 0.5], ["Se", "4i", 0.2799, 0, 0.7994], ["Se", "8j", 0.2414, 0.1733, 0.2053]], "relaxed_in": "r²SCAN+rVV10", "starting_structure": "a calculated one from the Alexandria database"}, "ground_state": {"method": "r²SCAN+rVV10", "program": "our DFT code", "energy_above_hull_meV_per_atom": 40, "magnetic_order": "none"}, "notes_on_the_results": {"notes": ["VASP then ran HSE06 on two of the defect's structures and on the perfect cell, with the atoms held. Those are the states that were stable in r²SCAN or might become so, and the hybrid hasn't tested any other charge. The valence-band top is the perfect cell's highest level, moved by r²SCAN's step from its k-point to the true top, and the gap of 0.7 eV is HSE06's by our DFT code.", "As the Fermi level rises through the gap, the defect's charge goes from +1 to 0. (+1/0) is shallow: no deeper state of its electron was found, and a hydrogen-like model with a calculated band mass of 1.7 free-electron masses binds it by roughly 0.016 eV. No negative state was found to be stable in the gap.", "Counting from the valence-band top, the study from r²SCAN+rVV10's energies, in the same gap, has (+1/0) shallow, about 0.016 eV from the conduction-band bottom by a hydrogen-like model.", "At a charge of +1, it has 2 Sc at 2.30 to 2.35 Å and 1 Y at 2.33 Å, where Se had 2 Sc at 2.72 Å, 1 Y at 2.83 Å and 3 In at 3.17 to 3.24 Å (of which 3 In are now 3.90 to 4.00 Å away), and lies 0.9 Å off the site.", "In HSE06 some of the charge is in a band at a charge of 0, so that state is left out.", "At a charge of −1 the extra electrons spread widely from each of the search's usual starting structures that settled in PBEsol, whose conduction band lies too low. So four distorted starting structures were relaxed again at a k-point where that band lies 0.27 eV higher. None gave a settled structure with those electrons localised in the gap. A DX centre isn't ruled out.", "These further numbers aren't settled. A state at a charge of 0 isn't counted, since some of the charge is in a band. If it is counted, then by HSE06's own states, at +1 and 0, (+1/0) lies 0.06 eV below the conduction-band bottom. The energy of so spread an electron depends on the cell. At its one k-point, the perfect crystal's lowest empty level lies 0.20 eV above the conduction-band bottom, and the electron gains up to 0.10 eV by exchange with itself.", "The remaining notes are on the crystal's structure and ground state.", "In r²SCAN+rVV10, a gap as narrow as this crystal's is often half the real one, or less."], "on_the_method": {"known_error": "Twenty donors' levels were 0.13 eV from measured ones on average, but the eight deeper than 0.1 eV were 0.3 off and the worst 1.2."}}, "run_times": {"this_property": ["Our DFT code, r²SCAN single point (12 atoms, 30 k-points): 13 s on 4 vCPUs (AMD EPYC).", "Our DFT code, r²SCAN single point (12 atoms, 160 k-points): 11 s on 16 vCPUs (AMD EPYC).", "Our DFT code, r²SCAN single point with band energies, 2 runs (12 atoms, 84 k-points): 10 s (bands at 36 k-points) and 17 s (bands at 135 k-points) on 16 vCPUs (AMD EPYC).", "Our DFT code, HSE06 single point with band energies (12 atoms, 48 k-points, bands at 4 k-points): 3.6 min on 16 vCPUs (AMD EPYC).", "Our DFT code, r²SCAN single point with band energies (12 atoms, 63 k-points, bands at 4 k-points): 14 s on 4 vCPUs (AMD EPYC).", "Our DFT code, r²SCAN DFPT Γ-point phonons, permittivity and Born charges with their ground state (12 atoms, 84 k-points, 525-point k-mesh for the density and further k-points of its own for the field's response): 5.2 min on 16 vCPUs (AMD EPYC).", "pydefect, finite-size charge corrections, 11 runs: 2 to 3 s each on 4 vCPUs, summing to 24 s.", "Its runs, timed or not, include those on the perfect crystal, and the semilocal search for the defect's structures."]}}